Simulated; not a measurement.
{"formula": "BaPbHgO2I2", "space_group": "Cm", "property": "orbital make-up of the electronic states", "method": {"name": "r²SCAN+rVV10, with Löwdin's projections of the states", "program": "our DFT code", "known_error": "In our tests on 61 crystals, our DFT code and VASP agreed within 0.05 eV on a centre and 1 point on a share nine times in ten, but another choice of orbitals often changes a share by 10 to 60% of itself, and typically moves a centre by 0.1 eV, or by 0.3 for an early metal's d and 0.7 for a metal's p."}, "notes": ["Our DFT code projects the states on free atoms' orbitals, made orthogonal by Löwdin's method, and our own script averages over energy, so counts and shares are approximate.", "A shell's centre is the mean energy of the middle 80% of its filled states, over all its element's atoms, and its marks are the means around their 10% and 90% points. Its count includes its share of the bonds, so a formally empty shell has one too.", "What a shell has below the lowest energy that is counted, as in the 2s bands of N, O and F, is left out, so its count can be short.", "Energies are from the valence-band top, and states are counted down to −12 eV, or −17 for Ba 5p, Pb 6s and Hg 5d. A shell may have gaps between its marks, so its centre is a mean and needn't be a level. Weight in a distant band can pull a mark far out, and the centre too.", "The shares of the highest filled and the lowest empty state are means over any states that are degenerate with them. Those within 0.3 eV can differ, since a flatter band nearby can outweigh that state.", "The rest of the states lies in shells that aren't named, such as most elements' outer s, or in no orbital, as between the atoms. Most metals' empty p shells aren't projected on, so their neighbours' counts and shares take in part of that weight.", "The empty d shell of Ba is projected on for the shares, and not for the counts.", "The d shell of Ba is wide enough to take in part of the neighbours' states, so its weight in the filled states can be too high.", "These states are calculated without spin–orbit coupling, which would split Ba 5p, Hg 5d, I 5p and Pb 6p.", "The remaining notes are on the crystal's structure and ground state.", "The gap in r²SCAN+rVV10 is typically 20 to 30% too narrow, by our tests.", "With spin–orbit coupling a gap in r²SCAN+rVV10 is usually too narrow, so it needn't be nearer the real one than the gap without."], "values": {"filled_shells": {"Ba 5p": {"electrons_per_atom": 5.9, "centre_eV": -11.3, "lower_mark_eV": -12.0, "upper_mark_eV": -10.6}, "Pb 6s": {"electrons_per_atom": 1.9, "centre_eV": -6.1, "lower_mark_eV": -7.6, "upper_mark_eV": -0.8}, "Pb 6p": {"electrons_per_atom": 1.1, "centre_eV": -2.55, "lower_mark_eV": -6.3, "upper_mark_eV": -0.9}, "Hg 5d": {"electrons_per_atom": 9.7, "centre_eV": -5.94, "lower_mark_eV": -6.7, "upper_mark_eV": -4.4}, "O 2p": {"electrons_per_atom": 5.1, "centre_eV": -2.26, "lower_mark_eV": -5.9, "upper_mark_eV": -0.7}, "I 5p": {"electrons_per_atom": 5.6, "centre_eV": -1.3, "lower_mark_eV": -3.0, "upper_mark_eV": -0.4}}, "shares_within_0.3_eV_of_the_valence_band_top_percent": {"I 5p": 61, "O 2p": 22, "Pb 6s": 7, "Hg 5d": 4, "Pb 6p": 2, "Ba 5d": 1, "the rest": 3}, "shares_within_0.3_eV_of_the_conduction_band_bottom_percent": {"Pb 6p": 42, "O 2p": 11, "I 5p": 7, "Ba 5d": 5, "Hg 5d": 4, "the rest": 31}, "shares_of_the_highest_filled_state_percent": {"I 5p": 71, "O 2p": 17, "Hg 5d": 6, "Pb 6s": 3, "Ba 5d": 1, "the rest": 2}, "shares_of_the_lowest_empty_state_percent": {"Pb 6p": 48, "O 2p": 10, "I 5p": 7, "Hg 5d": 4, "Ba 5d": 2, "the rest": 29}}, "structure": {"cell": {"a": 12.28, "b": 4.249, "c": 8.743, "beta": 123.39}, "sites": [["Ba", "2a", 0, 0, 0], ["Pb", "2a", 0.3866, 0, 0.562], ["Hg", "2a", 0.1844, 0, 0.7523], ["O", "2a", 0.0004, 0, 0.6968], ["O", "2a", 0.3706, 0, 0.8128], ["I", "2a", 0.6148, 0, 0.4078], ["I", "2a", 0.7647, 0, 0.1084]], "relaxed_in": "r²SCAN+rVV10", "starting_structure": "a calculated one from the Open Quantum Materials Database"}, "ground_state": {"method": "r²SCAN+rVV10", "program": "our DFT code", "energy_above_hull_meV_per_atom": 1, "magnetic_order": "none"}, "notes_on_the_results": {"notes": ["The highest energy at which Ba 5p holds most of the states is −10.72 eV, and the next band begins 3.10 eV above that."]}, "run_times": {"this_property": ["Our DFT code, r²SCAN+rVV10 single point with density of states, 2 runs (7 atoms, 7×7×7 k-mesh, 15×15×15 k-mesh for the density of states): 2.0 to 3.0 min each on 16 vCPUs (Intel Xeon).", "Of these, the runs added for the analysis of the shells (methods run: r²SCAN+rVV10) used 32 vCPU-minutes.", "Of these, the runs added for the analysis of the band edges (methods run: r²SCAN+rVV10) used 47 vCPU-minutes.", "A calculation may also rest on runs that weren't added for it."]}}